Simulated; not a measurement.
{"formula": "C3H7MnNO6", "space_group": "Pna2_1", "property": "relaxed structure and formation energy", "method": {"name": "r²SCAN+U+rVV10 (U = 1.7 eV on Mn)", "program": "dft", "known_error": "On molecular and organic crystals with hydrogen in our tests, none with a Hubbard U, it put 14 formation energies 0.1 eV per atom below their measured enthalpies, and made volumes 5% too small, on average. Its competing phases and elements may have used any of our builds. Put on one zero, their energies agreed within 0.13 meV per atom in nine of ten, but about one magnetic run in fifty ended in another state."}, "notes": ["The hull is built from a list of measured and predicted phases of these elements, in the same method. Most of those were relaxed by a learned potential and then loosely by DFT, which in a few left the potential's cell as it was.", "The energies of the metals with a U, and of O₂, F₂ and Cl₂, each have a shift that is fitted to measured formation enthalpies.", "The formation energy leaves out zero-point energy, which matters with so much hydrogen, and in our tests those of compounds rich in N–H bonds lay 0.06 to 0.19 eV per atom below their measured enthalpies.", "An organic compound can lie far above the hull and still keep, since its bonds change only over high barriers.", "The groups are judged by their atoms' distances, and leave out bonds to metals.", "A label such as H1 counts that element's sites, in the structure's order.", "The formation energy is relative to N₂ molecules, H₂ molecules, Mn's fitted energy, graphite and O₂'s fitted energy.", "Another structure of this formula may hold other molecules, as an isomer does, and then isn't a form of the same compound.", "In our tests on oxides of divalent Mn or Ni, the gap in r²SCAN with a U was mostly too narrow, by up to 1.8 eV.", "r²SCAN+U+rVV10 can choose the wrong magnetic order, or give one to a crystal that really has none."], "caution": "Some of these results are doubtful; see the notes after them.", "structure": {"cell": {"a": 6.795, "b": 9.337, "c": 10.548}, "sites": [["N", "4a", 0.1566, 0.1316, -0.0017], ["H", "4a", 0.0135, 0.1024, 0.0207], ["H", "4a", 0.0617, 0.2342, 0.3688], ["H", "4a", 0.1407, 0.7668, 0.0652], ["H", "4a", 0.163, 0.1691, 0.9069], ["H", "4a", 0.2077, 0.2064, 0.0611], ["H", "4a", 0.1962, 0.9759, 0.344], ["H", "4a", 0.2463, 0.0433, 0.0061], ["Mn", "4a", 0.1054, 0.4963, 0.2091], ["C", "4a", 0.0506, 0.7908, 0.796], ["C", "4a", 0.196, 0.4658, 0.9219], ["C", "4a", 0.2475, 0.2887, 0.6391], ["O", "4a", 0.0175, 0.462, 0.8956], ["O", "4a", 0.0665, 0.7045, 0.7046], ["O", "4a", 0.1505, 0.9018, 0.813], ["O", "4a", 0.1498, 0.4017, 0.6255], ["O", "4a", 0.2306, 0.1989, 0.7271], ["O", "4a", 0.2339, 0.9573, 0.533]], "relaxed_in": "r²SCAN+U+rVV10 (U = 1.7 eV on Mn)", "before_relaxation": {"source": "a measured one from the Crystallography Open Database", "space_group": "Pna2_1", "cell": {"a": 6.857, "b": 9.391, "c": 10.731}, "sites": [["N", "4a", 0.1486, 0.128, 0], ["H", "4a", 0.0273, 0.0984, 0.0167], ["H", "4a", 0.0399, 0.2329, 0.3581], ["H", "4a", 0.1489, 0.7749, 0.0838], ["H", "4a", 0.1545, 0.1619, 0.9228], ["H", "4a", 0.1847, 0.1962, 0.0543], ["H", "4a", 0.2233, 0.9814, 0.3571], ["H", "4a", 0.2313, 0.054, 0.0075], ["Mn", "4a", 0.1053, 0.4973, 0.2092], ["C", "4a", 0.0517, 0.79, 0.7932], ["C", "4a", 0.184, 0.4683, 0.9247], ["C", "4a", 0.2497, 0.2908, 0.6437], ["O", "4a", 0.0102, 0.4639, 0.896], ["O", "4a", 0.0627, 0.7036, 0.704], ["O", "4a", 0.1492, 0.9017, 0.807], ["O", "4a", 0.1509, 0.4019, 0.6309], ["O", "4a", 0.2311, 0.1979, 0.7266], ["O", "4a", 0.247, 0.9569, 0.5326]]}}, "values": {"formation_energy_eV_per_atom": -1.0, "energy_above_hull_meV_per_atom": 102, "band_gap_eV": 3.69, "gap_is_direct": false, "least_direct_gap_eV": 3.7, "density_g_per_cm3": 2.06, "volume_Å3_per_atom": 9.29, "magnetic_order": "antiferromagnetic", "kind_of_order_is_decided_in_this_method": false, "net_moment_μB_per_formula_unit": 0.0, "covalent_groups_of_non_metals_per_formula_unit": {"NH4": 1, "CHO2": 3}, "dimensions_of_bonding": 3, "is_polar": true, "nearest_neighbours_Å": {"N–H": 1.02, "H–C": 1.1, "C–O": 1.25, "Mn–O": 2.17}, "neighbours": {"N": "4 H (1 at 1.02, 2 at 1.03 and 1 at 1.04 Å)", "H1, H4 and H7": "1 N at 1.03 to 1.04 Å, facing 1 O at 1.78 to 1.97 Å (N–H···O 144 to 171°)", "H2, H3 and H6": "1 C at 1.10 to 1.11 Å", "H5": "1 N at 1.02 Å, facing 1 O at 2.16 Å (N–H···O 134°)", "Mn": "6 O at 2.17 to 2.21 Å [MnO₆ octahedron, angles 85 to 97°]", "C1, C2 and C3": "1 H at 1.10 to 1.11 Å and 2 O at 1.25 to 1.27 Å (O–C–O 125 to 127°)", "O1, O2, O3, O4, O5 and O6": "1 C at 1.25 to 1.27 Å and 1 Mn at 2.17 to 2.21 Å (C–O–Mn 118 to 138°)"}, "lowest_mixture_of_other_formulas": [{"formula": "(NH4)2CO3·H2O", "space_group": "Pnma", "share_of_atoms": 0.472, "formation_energy_eV_per_atom": -0.868, "structure_is_from": "OQMD"}, {"formula": "MnCO3", "space_group": "R-3c", "share_of_atoms": 0.278, "formation_energy_eV_per_atom": -1.842, "structure_is_from": "the Materials Project"}, {"formula": "H2O", "space_group": "R-3", "share_of_atoms": 0.167, "formation_energy_eV_per_atom": -1.085, "structure_is_from": "the Materials Project"}, {"formula": "C", "share_of_atoms": 0.083}], "energy_above_that_mixture_meV_per_atom": 102}, "measured": ["Measured at 150 K: a = 6.857 Å, b = 9.391 Å and c = 10.731 Å (Lawler et al., Dalton Transactions, 2015; COD 7035273). The relaxed volume is 3.1% smaller. In the measured cell, the relaxed fractional coordinates put every atom but H within 0.09 Å of its measured place, and every H within 0.24 Å. A measured place of H is often rough, above all where it was found with X-rays, which hardly see H and put it too near the atom that it is bonded to.", "Measured: volume 9.60 Å³/atom (150 K, diffraction)."], "notes_on_the_results": {"notes": ["DFT reaches this structure both by itself and after a learned potential has taken the relaxation's first steps. No distortion of lower symmetry was looked for, except any that an order of spins or orbitals brings, so the crystal may be unstable against one.", "The lowest orders that were compared lie within 1 meV per magnetic atom of each other, so in this method the crystal would order only below about 10 K, if at all, unless other pairs of spins couple more strongly.", "Another structure of this formula, in space group P6_3, lies 7 meV per atom above the crystal.", "The magnetic order is undecided, since the lowest states are too close to rank with confidence.", "The gap depends on the order: in r²SCAN+U+rVV10 and on the same k-points, another state, with a net moment of 2.5 μB per formula unit, has a gap that is 0.11 eV narrower.", "Occupations of the d shells' natural orbitals, out of 1 for each spin, with U = 1.7 eV on Mn: Mn, majority 1.00 × 2, 0.99 × 3 and minority 0.08 × 2, 0.02 × 2, 0.01.", "The band gap is indirect, from the zone-boundary point k = (0, 0, 0.5) to Γ. At their nearest, the two edges' k-points lie 0.30 Å⁻¹ apart. The least direct gap lies at Γ. Here k is in the reciprocal axes of the conventional cell."]}, "run_times": {"relaxation_and_ground_state": ["The learned potential PET-OMat, first guess at the structure, which DFT may not use (72 atoms): 47 s on 4 vCPUs (AMD EPYC).", "r²SCAN+U+rVV10 single point, 16 runs (spin-polarised): from 18 s to 38 s (both of those: 144 atoms, 8 k-points, light settings) on 16 vCPUs (AMD EPYC), summing to 6.8 min.", "r²SCAN+U+rVV10 relaxation, 6 runs (72 atoms, spin-polarised): from 30 s (16 k-points, 2 steps) to 2.3 min (18 k-points, 13 steps) on 16 vCPUs (AMD EPYC), summing to 8.4 min.", "r²SCAN+U+rVV10 single point with band energies, 2 runs (72 atoms, 60 k-points, spin-polarised): 71 s (bands at 15 k-points) and 2.1 min (bands at 47 k-points) on 16 vCPUs (AMD EPYC).", "Together these used 5.0 vCPU-hours."]}}